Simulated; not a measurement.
{"material": "amorphous Ge₂₅Se₄₆S₂₉", "family": "infrared chalcogenide glasses", "design": {"base": "Se", "second": "S", "second_percent": 29, "third": "Ge", "third_percent": 25, "fourth": null, "fourth_percent": 0}, "nominal_atomic_percent": {"Ge": 25.0, "S": 29.0, "Se": 46.0}, "method": "One cell of this glass, which learned potentials quenched from the melt and DFT then relaxed. One cell's values scatter about the glass's. The melts were cooled under a load, which was chosen to bring six trial glasses near their measured densities. So fast a quench leaves more disorder than a real glass has, and the composition may really crystallise or unmix. VASP then calculated the cells in r²SCAN+rVV10 at one k-point, without spin. A cell counts as relaxed if no force is over 0.15 eV/Å. A learned potential proposes how the ions follow a strain or a field, and directions in which it slides are pinned. That can leave one cell's modulus a fifth too high. The moduli are Voigt's averages, an upper bound. Neighbours are counted within 0.4 Å of the sum of their covalent radii but not across four-membered rings, and their means are over the atoms. The mean bond length averages each kind of bond's median. The formation energy is from the elements' crystals and molecules, whose runs had their own cutoff and k-meshes, with no correction. The electrons' responses are plain r²SCAN's. The spectrum is of independent electrons on a finer mesh, with the empty bands raised by HSE06's shift. Tauc's line is fitted where α is 100,000 to 400,000 per cm. The index is at 1550 nm, from that spectrum alone. The index leaves out the defects' absorption, below the Tauc gap or under 0.25 eV in r²SCAN. A nearly gapless cell's index can be a fifth from the others'.", "check_against_measurements": {"summary": "Against measurements on chalcogenide films and glasses, this method's mean error, and its root-mean-square error in a change, were: density 3% low and 4% (32 cases, and 1 with no value); Young's modulus 14% low and 20% (32 cases); index 7% high and 11% (18 cases); dielectric constant κ 4% high and 24% (8 cases, and 2 with no value); Tauc gap 22% low and 29% (27 cases). Over amorphous materials of all sorts, they were 1% high and 2% for 50 bond lengths, and 1% high and 13% for 53 coordination numbers. Between like materials the Tauc gap did no better than predicting no change. There were too few cases to judge dielectric constant κ. No formation energy or thermal conductivity was compared.", "properties": {"density": {"bar": "met", "least_change_taken_as_resolved": "10%"}, "Young's modulus": {"bar": "missed, with an error in a change of 20%, against a bar of 13% and 44% for predicting no change", "least_change_taken_as_resolved": "22%"}, "refractive index": {"bar": "missed, with an error in a change of 11%, against a bar of 3.5% and 22% for predicting no change", "least_change_taken_as_resolved": "13%"}, "mean bond length": {"bar": "missed, with an error in a change of 2.7% among films, against a bar of 2% and 22% for predicting no change", "least_change_taken_as_resolved": "4%"}, "mean coordination number": {"bar": "missed, with an error in a change of 13% (15% among films), against a bar of 10% and 69% for predicting no change", "least_change_taken_as_resolved": "17%"}}, "failed": {"Tauc gap, between like materials": "an error in a change of 29%, against a bar of 9% and 24% for predicting no change"}}, "atoms_in_the_cell": {"Ge": 25, "S": 29, "Se": 46}, "density_g_per_cm3": 3.498, "youngs_modulus_gpa": 12.177, "mean_coordination": 2.5, "mean_bond_length_angstrom": 2.31, "formation_energy_ev_per_atom": -0.147, "bulk_modulus_gpa": 7.456, "shear_modulus_gpa": 4.959, "failures": [], "structure_from_the_learned_potential": {"cubic_cell_side_angstrom": 14.337, "positions_angstrom": {"Ge": [[5.042, 13.607, 4.19], [11.45, 1.313, 5.414], [2.16, 11.725, 10.885], [12.517, 9.228, 1.601], [13.07, 12.865, 10.403], [1.039, 3.451, 14.18], [10.898, 12.653, 4.869], [8.13, 13.068, 10.467], [7.002, 1.405, 10.099], [10.099, 7.241, 14.308], [6.109, 7.882, 10.383], [5.056, 4.263, 10.847], [7.285, 7.682, 7.142], [0.916, 9.877, 3.572], [3.355, 7.539, 2.831], [1.994, 9.543, 8.752], [6.324, 10.125, 4.747], [12.822, 1.242, 12.831], [10.948, 11.95, 8.35], [12.633, 3.98, 11.982], [3.406, 0.088, 1.258], [3.998, 7.65, 6.219], [7.098, 8.228, 13.461], [6.669, 1.232, 1.679], [7.56, 4.448, 2.918]], "S": [[5.77, 6.337, 6.208], [5.999, 13.747, 10.288], [2.353, 1.353, 2.862], [2.495, 6.806, 4.774], [2.805, 9.66, 2.43], [10.883, 9.588, 3.125], [3.481, 4.921, 12.268], [3.469, 13.999, 5.736], [12.015, 7.544, 6.739], [0.269, 10.076, 7.383], [6.328, 5.744, 9.761], [6.244, 9.08, 8.535], [4.987, 3.159, 7.609], [3.948, 2.944, 9.323], [3.324, 12.255, 12.715], [10.457, 6.318, 6.303], [4.242, 12.659, 2.324], [4.923, 1.397, 0.297], [7.84, 8.749, 11.437], [0.872, 13.417, 10.174], [8.528, 6.479, 2.891], [13.577, 10.933, 0.693], [9.11, 0.736, 10.343], [8.728, 8.946, 0.434], [11.563, 5.376, 10.621], [11.451, 11.076, 6.339], [4.374, 9.802, 5.8], [13.716, 2.25, 11.043], [5.462, 4.684, 3.15]], "Se": [[1.93, 13.722, 13.796], [14.318, 11.836, 2.563], [2.664, 2.814, 12.548], [8.608, 11.695, 8.58], [12.514, 4.525, 3.847], [2.285, 6.493, 1.0], [8.289, 9.1, 5.555], [7.053, 2.295, 7.9], [10.998, 2.734, 13.151], [13.124, 6.832, 10.032], [13.979, 3.298, 5.228], [14.022, 5.237, 13.425], [1.245, 11.041, 5.677], [6.756, 12.396, 5.25], [1.715, 14.281, 4.415], [12.285, 13.308, 12.612], [8.788, 3.503, 4.864], [9.133, 5.735, 12.731], [2.012, 4.285, 1.843], [9.173, 13.751, 13.912], [12.182, 8.185, 13.795], [4.992, 9.291, 13.604], [7.831, 13.479, 1.483], [13.556, 6.345, 7.794], [8.637, 11.933, 12.504], [10.704, 2.932, 3.626], [7.001, 5.869, 13.737], [14.197, 1.477, 0.463], [2.927, 7.391, 8.36], [6.614, 2.85, 11.921], [11.941, 14.073, 8.711], [12.751, 14.07, 4.291], [5.994, 1.41, 3.935], [10.516, 6.112, 2.043], [13.852, 8.004, 3.149], [12.195, 10.713, 9.961], [5.733, 7.41, 2.696], [1.012, 9.625, 10.939], [6.161, 9.815, 2.435], [3.597, 11.28, 9.049], [12.537, 2.73, 6.98], [9.979, 11.585, 2.904], [4.163, 8.096, 11.731], [9.527, 0.024, 5.86], [8.187, 2.968, 1.121], [9.02, 6.269, 8.003]]}}, "structure_relaxed_by_dft": {"cubic_cell_side_angstrom": 14.467, "positions_angstrom": {"Ge": [[5.245, 13.457, 3.805], [11.37, 1.317, 5.754], [2.207, 11.644, 10.868], [12.593, 9.218, 2.288], [13.259, 12.809, 10.573], [1.052, 3.809, 14.207], [11.123, 12.783, 5.133], [8.232, 13.468, 10.32], [6.859, 1.632, 10.102], [10.359, 7.22, 0.491], [6.264, 7.944, 10.428], [5.132, 4.514, 11.317], [7.176, 7.557, 7.142], [0.976, 10.442, 3.806], [3.0, 7.65, 2.88], [2.03, 9.563, 8.665], [6.296, 9.92, 4.652], [13.366, 1.083, 12.847], [11.007, 12.007, 8.56], [12.989, 3.745, 11.684], [3.828, 14.452, 0.839], [3.904, 7.545, 6.202], [7.669, 8.337, 13.346], [7.051, 1.125, 1.418], [7.305, 4.385, 2.895]], "S": [[5.675, 6.211, 6.158], [6.076, 14.029, 10.559], [3.022, 1.504, 2.324], [2.315, 6.781, 4.827], [2.694, 9.844, 2.524], [10.567, 9.68, 3.227], [4.071, 5.439, 13.072], [3.605, 14.046, 5.227], [11.612, 7.691, 6.842], [0.369, 10.225, 7.287], [5.859, 5.872, 9.702], [6.231, 9.049, 8.51], [4.141, 3.264, 8.35], [3.721, 3.018, 10.302], [3.258, 12.007, 12.804], [10.317, 6.173, 6.465], [4.485, 12.591, 1.903], [5.532, 0.939, 14.245], [8.277, 8.446, 11.205], [0.906, 13.292, 10.059], [8.023, 6.518, 3.086], [13.518, 10.806, 1.037], [9.003, 1.052, 9.806], [9.285, 9.159, 0.159], [11.604, 4.872, 10.331], [11.58, 11.141, 6.554], [4.358, 9.686, 5.766], [14.164, 1.955, 10.94], [5.189, 4.373, 2.946]], "Se": [[2.191, 13.859, 13.637], [14.359, 12.172, 2.551], [3.365, 3.435, 13.792], [8.644, 11.805, 8.664], [12.243, 4.506, 4.061], [1.486, 6.931, 1.188], [8.256, 8.978, 5.609], [6.249, 2.471, 7.976], [11.528, 2.568, 13.138], [12.52, 6.872, 10.169], [13.732, 3.418, 5.537], [0.04, 5.296, 12.616], [1.419, 11.566, 5.897], [6.829, 12.207, 5.008], [2.026, 0.208, 3.782], [12.939, 13.237, 12.896], [8.588, 3.526, 4.918], [9.646, 5.696, 13.297], [0.772, 4.799, 1.878], [9.47, 14.431, 13.57], [12.689, 7.525, 0.586], [5.778, 9.733, 13.568], [8.581, 13.796, 1.181], [13.349, 6.899, 7.985], [9.262, 12.515, 12.219], [10.531, 2.794, 3.849], [7.367, 6.03, 13.861], [0.329, 1.566, 0.241], [2.838, 7.363, 8.339], [6.996, 3.159, 11.908], [11.958, 14.125, 9.082], [12.915, 14.349, 4.729], [6.378, 1.059, 3.67], [10.188, 6.428, 2.728], [13.895, 8.711, 4.197], [12.274, 10.695, 10.102], [5.329, 7.277, 2.496], [1.091, 9.532, 10.873], [6.088, 9.568, 2.344], [3.66, 11.269, 9.018], [12.259, 2.912, 7.277], [10.431, 11.864, 3.024], [4.55, 8.501, 11.98], [9.554, 14.34, 6.111], [8.31, 3.119, 1.096], [8.802, 6.078, 8.087]]}}, "run_times": ["melt and quench on a learned NEP in LAMMPS, and an anneal on PET-MAD-S 1.6, 6 runs (100 atoms): 1,004 to 1,034 s each on 4 vCPUs (AMD EPYC).", "r²SCAN+rVV10 relaxation in VASP, 6 runs (100 atoms): 266 to 2,610 s each on 16 vCPUs (AMD EPYC, Intel Xeon).", "r²SCAN response to a field in VASP, 4 runs (100 atoms): 1,356 to 3,046 s each on 16 vCPUs (AMD EPYC, Intel Xeon).", "r²SCAN+rVV10 force constants in VASP, 4 runs (100 atoms): 561 to 1,032 s each on 16 vCPUs (AMD EPYC, Intel Xeon).", "r²SCAN+rVV10 elastic constants in VASP, 6 runs (100 atoms): 848 to 1,541 s each on 16 vCPUs (AMD EPYC, Intel Xeon).", "HSE06 levels in VASP, 4 runs (100 atoms): 138 to 234 s each on 16 vCPUs (AMD EPYC, Intel Xeon).", "r²SCAN optical spectrum in VASP, 4 runs (100 atoms): 399 to 1,259 s each on 16 vCPUs (AMD EPYC, Intel Xeon)."]}